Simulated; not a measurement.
{"formula": "BaMgS2", "space_group": "P4/nmm", "property": "relaxed structure and formation energy", "method": {"name": "r²SCAN+rVV10", "program": "dft"}, "notes": ["A learned potential took the relaxation's first steps, and DFT finished it. No distortion of lower symmetry was looked for, except any that an order of spins or orbitals brings, so the crystal may be unstable against one.", "The hull is built from a list of measured and predicted phases of these elements, in the same method. Most of those were relaxed by a learned potential and then loosely by DFT, which in a few left the potential's cell as it was.", "A label such as S1 counts that element's sites, in the structure's order.", "The formation energy is relative to bcc Ba, hcp Mg and orthorhombic S₈.", "The gap in r²SCAN+rVV10 is typically 20 to 30% too narrow, by our tests."], "values": {"formation_energy_eV_per_atom": -2.019, "energy_above_hull_meV_per_atom": 54, "cohesive_energy_eV_per_atom": 4.57, "band_gap_eV": 2.37, "gap_is_direct": false, "least_direct_gap_eV": 2.83, "density_g_per_cm3": 3.69, "volume_Å3_per_atom": 25.37, "magnetic_order": "none", "dimensions_of_bonding": 3, "is_polar": false, "nearest_neighbours_Å": {"Mg–S": 2.4, "Ba–S": 3.06}, "neighbours": {"Ba": "9 S (1 at 3.06, 4 at 3.36 and 4 at 3.68 Å) and 1 Mg at 3.63 Å", "Mg": "5 S (1 at 2.40 and 4 at 2.50 Å) [MgS₅ square pyramid]", "S1": "4 Mg at 2.50 Å and 4 Ba at 3.68 Å", "S2": "1 Mg at 2.40 Å and 5 Ba (1 at 3.06 and 4 at 3.36 Å)"}, "shortest_distances_of_other_pairs_Å": {"Mg–Mg": 3.72}, "lowest_mixture_of_other_formulas": [{"formula": "BaS", "space_group": "Fm-3m", "share_of_atoms": 0.5, "formation_energy_eV_per_atom": -2.448, "structure_is_from": "the Materials Project"}, {"formula": "MgS", "space_group": "Fm-3m", "share_of_atoms": 0.5, "formation_energy_eV_per_atom": -1.699, "structure_is_from": "the Materials Project"}], "energy_above_that_mixture_meV_per_atom": 54}, "structure": {"origin_choice": 2, "cell": {"a": 4.725, "c": 9.09}, "sites": [["Ba", "2c", 0.25, 0.25, 0.31], ["Mg", "2c", 0.25, 0.25, 0.9104], ["S", "2a", 0.75, 0.25, 0], ["S", "2c", 0.25, 0.25, 0.6463]], "relaxed_in": "r²SCAN+rVV10", "before_relaxation": {"source": "a calculated one from the Open Quantum Materials Database", "space_group": "P4/nmm", "origin_choice": 2, "cell": {"a": 4.756, "c": 9.189}, "sites": [["Ba", "2c", 0.25, 0.25, 0.3111], ["Mg", "2c", 0.25, 0.25, 0.9099], ["S", "2a", 0.75, 0.25, 0], ["S", "2c", 0.25, 0.25, 0.6467]]}}, "notes_on_the_results": {"notes": ["Through its 9 S, Ba shares faces with 4 Ba and 5 Mg, edges with 8 Ba, and corners with 4 Ba and 5 Mg. Through its 5 S, Mg shares faces with 5 Ba, edges with 4 Mg, and corners with 5 Ba and 4 Mg (Mg–S–Mg 142°).", "Another structure of this formula, one from OQMD in space group Pmmn, lies 36 meV per atom below the crystal. That structure has a formation energy of −2.056 eV per atom and 25.2 Å³ per atom, and is listed with 8 atoms in its primitive cell. On its own mesh of k-points, that structure's gap is 2.6 eV in r²SCAN+rVV10.", "No moments survive from a start with parallel spins.", "The band gap is indirect, from A to Γ. The least direct gap lies at Γ."], "on_the_method": {"known_error": "On compounds with a large volume per atom in our tests, it missed measured formation enthalpies by 0.06 eV per atom and volumes by 1.7% on average. Its competing phases and elements may have used any of our builds. Put on one zero, their energies agreed within 0.13 meV per atom in nine of ten, but about one magnetic run in fifty ended in another state."}}, "run_times": {"relaxation_and_ground_state": ["The learned potential PET-MAD, first guess at the structure, which DFT may not use (8 atoms): 20 s on 4 vCPUs (Intel Xeon).", "r²SCAN+rVV10 single point, 2 runs (8 atoms): 11 s (75 k-points, spin-polarised) and 13 s (192 k-points) on 4 vCPUs (Intel Xeon).", "r²SCAN+rVV10 relaxation (8 atoms, 75 k-points, 5 steps): 16 s on 4 vCPUs (Intel Xeon).", "r²SCAN+rVV10 single point with band energies, 6 runs (8 atoms, 75 k-points): from 8 s (bands at 6 k-points) to 18 s (bands at 59 k-points) on 4 vCPUs (Intel Xeon), summing to 65 s.", "Together these used 8.3 vCPU-minutes."]}}